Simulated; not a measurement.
{"property": "adsorption energy", "adsorbate": "OH", "adsorbate_name": "hydroxyl radical", "adsorbate_formula": "HO", "surface": "bare bixbyite In₂O₃(111)", "series": ["Adsorption of OHx on bare bixbyite In₂O₃(111), changing the number of H", "Adsorption of the radicals CH3, NH2, OH and F on bare bixbyite In₂O₃(111), changing the element", "Adsorption of OH on bare oxides, changing the oxide", "Adsorption of OH on bixbyite In₂O₃(111), changing how the surface is ended"], "definition": "The energy of the slab with one adsorbate, less those of the relaxed clean slab and the free adsorbate, so that a negative one means binding. It has no zero-point, thermal or spin–orbit term.", "method": "Plane-wave PAW DFT, with a dipole correction and Gaussian smearing of 0.01 eV, extrapolated to none. r²SCAN+rVV10 relaxed the slabs at a cutoff of 570 eV with the Γ point. rev-vdW-DF2, RPBE-D3, HSE06-D3 and ωB97M-V are self-consistent single points on those structures, at 510 eV (570 for ωB97M-V). D3 is the dftd3 library's, with zero damping for RPBE and Becke–Johnson damping for HSE06. The free adsorbate is in a box, at Γ. The DFT code's cutoffs are the middle of a smooth edge, and its single points have its search for lower electronic states. Its runs with the adsorbate are spin-polarised, with the total moment held.", "slab": "The slab was cut from the bulk crystal, with 3 trilayers, of which the lowest is held. Its back is bare and relaxed. Its cell has 72 O and 48 In, and one adsorbate on one side, which is 0.56 per nm².", "search": "The learned potential PET-MAD with D3 proposed poses from 80 starts and 24 further moves. DFT took a few steps in 10 trials, and went on to relax 4. The search was for the whole molecule, and didn't look for its reactions, whose products may lie much lower. Starts were put in contact, so a barrier may lie between the gas and a structure here.", "known_errors": "Against 25 measured energies of small molecules on bare MgO, TiO₂ and ZnO, r²SCAN+rVV10 passed our check. It missed them by 0.12 eV on average (20% of their mean), always binding too strongly, and changes between like cases by 0.08 eV (23%). The other methods' errors in the energies were 9% in rev-vdW-DF2, 17% in RPBE-D3, 24% in HSE06-D3 and 19% in ωB97M-V. None of those adsorbates was a radical or a reactive fragment, so this case counts as unchecked. In 76 adsorptions of molecules on silicon and, less often, its oxide and nitride, mostly weak ones, the mean differences from our values corrected to CCSD(T) were 8% (0.05 eV) for r²SCAN+rVV10, 10% for rev-vdW-DF2, 12% for ωB97M-V, 15% for RPBE-D3 and 17% for HSE06-D3. In 70 random cases, two searches that were at least as thorough as this one differed by over 0.05 eV in five (by up to 1.2 eV, or about 50%), and in a sixth only one of them found a minimum with the molecule whole. So a lower structure is missed in a few per cent or more. In 25 cases, 1.3 to 2 times the area moved the energy by 0.02 eV on average (1%), and 0.19 at most. In 27 cases on nine crystalline faces, a slab half as thick again moved it by 0.01 eV on average (1%) and 0.08 at most, but on rutile TiO₂(110) the thickness moved it by up to 0.3 eV (12%).", "adsorption_energy_eV": {"r²SCAN+rVV10": -1.84, "rev-vdW-DF2": -1.8, "RPBE-D3": -1.54, "HSE06-D3": -1.57, "ωB97M-V": -1.69}, "agreement": "The 5 functionals agree on the sign. They span 0.30 eV, or 16% of r²SCAN+rVV10's value.", "in_r²SCAN+rVV10": {"geometry": {"about": "A bond here is a distance within 0.4 Å of the sum of two covalent radii, or 0.3 Å with H.", "binding": "Its O is bonded to 2 In of the surface.", "bonds_to_the_surface": {"adsorbate O to surface In (which had bonds to 5 O)": {"ang": [2.23, 2.27], "bond_index_ICOBI": [0.4, 0.38]}}, "height_of_its_lowest_O_over_the_outermost_O_ang": 0.4, "its_most_changed_bonds_free_and_adsorbed_ang": {"O–H": [[0.973, 0.961]]}, "largest_move_in_the_slab_but_for_H_ang": {"In": 0.32}, "shortest_distance_to_its_periodic_images_ang": 14.25}, "parts_of_the_energy_eV": {"straining_the_slab": 1.66, "straining_the_adsorbate": 0.01, "joining_the_two_in_those_shapes": -3.51}, "rVV10's_term_within_the_whole_eV": -0.12, "bader_charges_e": {"net_on_the_adsorbate's_atoms": -0.69, "at_its_closest_bonds_before_and_after": {"adsorbate O": [-0.56, -1.26], "surface In (which had bonds to 5 O)": [1.89, 1.97]}}, "dipole_of_the_free_adsorbate_debye": 1.64, "shift_of_the_vacuum_level_on_adsorption_eV": -0.19, "moments_muB": {"free_adsorbate": 1.0, "clean_slab": 0.0, "slab_with_the_adsorbate": 1.0, "of_which_on_the_adsorbate_by_hirshfeld": 0.0, "largest_on_an_atom_of_the_slab": {"O": 0.76}}, "vibrations": {"about": "Harmonic and unscaled. The slab is fixed. Modes against the surface are rough, and those under 100 cm⁻¹ aren't listed.", "free_per_cm": [3716], "adsorbed_per_cm": [3832, 772, 405, 309, 265, 155], "change_of_zero_point_energy_on_adsorption_eV": 0.13}, "other_relaxed_structures": [{"binding": "Its O is bonded to 2 In of the surface.", "closest_bonds": ["adsorbate O to surface In (which had bonds to 5 O), 2.24 Å", "adsorbate O to surface In (which had bonds to 5 O), 2.35 Å"], "energy_from_the_same_zero_eV": -1.75}, {"binding": "Its O is bonded to 3 In of the surface.", "closest_bonds": ["adsorbate O to surface In (which had bonds to 5 O), 2.33 Å", "adsorbate O to surface In (which had bonds to 5 O), 2.44 Å"], "energy_from_the_same_zero_eV": -1.54}], "structure": {"about": "In Å, from the slab's nearest atom, with z along the outward normal.", "cell_ang": [[14.324, 0.0, 0.0], [-7.162, 12.405, 0.0], [0.0, 0.0, 25.0]], "adsorbate": ["O -1.76 -0.69 1.19", "H -1.80 -0.59 2.14"], "nearest_atoms_of_the_slab": ["In 0.00 0.00 0.00", "In -3.52 -0.17 -0.17", "O -1.71 0.65 -1.04", "O -3.27 -2.38 -0.69", "O -0.07 -1.91 -1.03", "In -1.53 -3.48 -0.51", "O 0.07 2.09 0.51", "O -3.78 1.96 0.34", "O 1.77 -1.12 0.80", "In -1.84 2.72 -0.11", "O -5.44 -0.99 0.28"]}}, "orbital_levels_from_the_vacuum_eV": {"about": "A thin slab's edges differ from a thick crystal's, and may be those of either face. An empty level within 1.2 eV of the vacuum is left out.", "r²SCAN+rVV10": {"clean_slab_over_the_whole_zone": {"highest_filled": -6.5, "lowest_empty": -5.09}, "free_adsorbate": {"highest_filled": -7.69, "lowest_empty": -5.34}, "with_the_adsorbate_on_the_mesh": {"highest_filled": -6.32, "lowest_empty": -5.91, "shares_of_those_on_the_adsorbate": [0.0, 0.0]}}, "HSE06": {"clean_slab_over_the_whole_zone": {"highest_filled": -7.18, "lowest_empty": -4.79}, "free_adsorbate": {"highest_filled": -8.82, "lowest_empty": -4.72}, "with_the_adsorbate_on_the_mesh": {"highest_filled": -6.96, "lowest_empty": -5.31, "shares_of_those_on_the_adsorbate": [0.0, 0.0]}}}, "runs_below": "They are those on the slab with its adsorbate, and any that ran out of memory. The references' had like inputs, and are left out with their warnings. The first steps were stopped after six on purpose, which the DFT code can call a failure.", "run_times": ["search for poses with the learned potential PET-MAD-S 1.6.0 and D3 (122 atoms): 745 s on 16 vCPUs (AMD EPYC).", "r²SCAN+rVV10 first steps from several poses in the DFT code, 3 runs (122 atoms): 458 to 1,310 s each on 8 vCPUs (AMD EPYC).", "r²SCAN+rVV10 relaxation, 4 runs (122 atoms): 228 to 455 s each on 8 vCPUs (AMD EPYC).", "run in the DFT code that needed more memory: 222 s on 8 vCPUs (AMD EPYC).", "r²SCAN+rVV10 forces at displaced structures, for vibrations, in the DFT code (122 atoms): 485 s on 16 vCPUs (AMD EPYC).", "r²SCAN+rVV10 single point, 3 runs (122 atoms): 316 to 538 s each on 8 vCPUs (AMD EPYC).", "rev-vdW-DF2 and RPBE single points (122 atoms): 415 s on 8 vCPUs (AMD EPYC).", "HSE06 single point (122 atoms): 32 s on one H200.", "ωB97M-V single point (122 atoms): 76 s on one H200."]}